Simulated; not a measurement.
{"formula": "GdB4", "space_group": "P4/mbm", "property": "Bader charges", "method": {"name": "r²SCAN, with Bader's analysis of the density", "program": "our DFT code", "known_error": "In our tests on over 100 crystals, our DFT code's and VASP's mean charges of an element differed by 0.01 e in the median, and by about 0.3 e at most, in perchlorates, where our DFT code's match a calculation with all the electrons."}, "notes": ["Sites are numbered by element in the order of the structure's list, and are given only where an element's atoms differ by 0.05 e or more.", "A Bader charge is not an oxidation state: in a salt it's usually smaller, and in an alloy it also counts how the atoms share the space.", "Our own script averages the atoms' charges, and gives any maximum of the density on a bond between two like atoms of a non-metal or metalloid to those atoms.", "Electrons between the atoms, as in an electride, count as an atom's unless the density has a maximum there.", "The remaining notes are on the crystal's structure and ground state.", "r²SCAN can choose the wrong magnetic order in a metal."], "structure": {"cell": {"a": 7.136, "c": 4.044}, "sites": [["Gd", "4g", 0.1829, 0.6829, 0], ["B", "4e", 0, 0, 0.2035], ["B", "4h", 0.4125, 0.9125, 0.5], ["B", "8j", 0.0385, 0.1753, 0.5]], "relaxed_in": "r²SCAN", "starting_structure": "a calculated one from the Materials Project"}, "values": {"mean_charges_e": {"Gd": 1.66, "B": -0.42}, "charges_of_unlike_sites_e": {"B1": -0.44, "B2": -0.32, "B3": -0.45}, "mean_basin_volumes_Å3": {"Gd": 15.7, "B": 8.9}}, "ground_state": {"method": "r²SCAN", "program": "our DFT code", "energy_above_hull_meV_per_atom": 0, "magnetic_order": "antiferromagnetic"}, "run_times": {"this_property": ["Our DFT code, r²SCAN single point with Bader charges (20 atoms, 400 k-points, spin-polarised): 65 s on 16 vCPUs (AMD EPYC)."]}}